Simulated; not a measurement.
{"formula": "PrTeCl", "space_group": "P4/nmm", "property": "Seebeck coefficient against doping and temperature", "of": {"carriers": "electrons"}, "method": {"name": "Boltzmann equation at a constant relaxation time, on r²SCAN's bands with spin–orbit coupling and without rVV10", "program": "VASP 6.6.1 and BoltzTraP2 26.3.1", "known_error": "In our tests on 18 doped crystals with gaps under 1 eV in r²SCAN, it missed 76 measured coefficients by 24 μV/K in the median, and nine in ten by under 100. Our checks add no k-points between the lines that a note describes, so a value can occasionally be off by several times what they show, above all where many bands cross near an edge, as in a supercell."}, "notes": ["The bands are VASP's, with its own PAW files, since our DFT code can't give spin–orbit coupling with the PAW files that we made to hold 4f in the core. So their gap without the coupling can differ from the ground state's.", "Each mass is that of one parabolic band with as many electrons and the same conductivity or Seebeck coefficient. Those are of the electrons alone, and count the undoped crystal's own among them.", "The values without an axis are for grains of all orientations side by side.", "While one sign of carrier conducts, the coefficient depends on how the relaxation time changes with energy, and not on its length. The second set of values has scattering in proportion to the density of states, which in doped crystals missed measurements by more, nearly always falling short, and sometimes had the wrong sign.", "The highest power factor is sought among the dopings of 10¹⁷ to 10²¹ per cm³ that give the coefficient the carriers' own sign, and leave the Fermi level within 0.5 eV of the gap.", "Doping only moves the Fermi level in the static crystal's bands, which is crude at 10²¹ per cm³. Phonon drag and polarons are left out, and whether the crystal can be so doped or so heated isn't calculated.", "The remaining notes are on the crystal's structure and ground state.", "Pr is calculated as trivalent, with its 4f electrons held in the core, so their moment and levels are left out. Its PAW file is pslibrary's, regenerated with an added f projector that was set by agreement with VASP.", "With spin–orbit coupling a gap in r²SCAN+rVV10 is usually too narrow, so it needn't be nearer the real one than the gap without.", "The ground state's values with spin–orbit coupling are our DFT code's without it, plus the changes that VASP finds in r²SCAN, since our DFT code can't add it with our PAW files that hold 4f electrons in the core."], "caution": "Some of these results are doubtful; see the notes after them.", "structure": {"origin_choice": 2, "cell": {"a": 4.484, "c": 8.239}, "sites": [["Pr", "2c", 0.25, 0.25, 0.2397], ["Te", "2c", 0.25, 0.25, 0.6363], ["Cl", "2a", 0.75, 0.25, 0]], "relaxed_in": "r²SCAN+rVV10", "starting_structure": "a calculated one from the Materials Project"}, "values": {"net_doping_per_cm3": [1e+18, 1e+19, 1e+20, 1e+21], "seebeck_coefficient_microvolt_per_K": {"300 K": [-382, -193, -58, null], "600 K": [-384, -276, -108, null], "900 K": [-113, -281, -147, null]}, "seebeck_coefficient_with_scattering_by_density_of_states_microvolt_per_K": {"300 K": [-339, -155, -36, null], "600 K": [-372, -231, -72, null], "900 K": [-213, -255, -104, null]}, "seebeck_coefficient_by_axis_microvolt_per_K": {"a": {"300 K": [-382, -193, -58, null], "600 K": [-377, -276, -109, null], "900 K": [-100, -280, -149, null]}, "c": {"300 K": [-382, -193, -56, null], "600 K": [-423, -273, -101, null], "900 K": [-200, -288, -133, null]}}, "conductivity_over_relaxation_time_1e18_per_ohm_m_s": {"300 K": [0.073, 0.73, 7.0, null], "600 K": [0.084, 0.71, 6.9, null], "900 K": [0.35, 0.78, 6.7, null]}, "conductivity_over_relaxation_time_by_axis_1e18_per_ohm_m_s": {"a": {"300 K": [0.093, 0.92, 8.9, null], "600 K": [0.11, 0.91, 8.8, null], "900 K": [0.46, 0.99, 8.6, null]}, "c": {"300 K": [0.034, 0.34, 3.3, null], "600 K": [0.038, 0.33, 3.1, null], "900 K": [0.14, 0.35, 2.9, null]}}, "undoped_seebeck_coefficient_microvolt_per_K": {"300 K": 30, "600 K": -31, "900 K": -52}, "undoped_seebeck_coefficient_with_scattering_by_density_of_states_microvolt_per_K": {"300 K": -91, "600 K": -166, "900 K": -180}, "undoped_seebeck_coefficient_by_axis_microvolt_per_K": {"a": {"300 K": 84, "600 K": -4, "900 K": -38}, "c": {"300 K": -442, "600 K": -235, "900 K": -151}}, "undoped_conductivity_over_relaxation_time_1e18_per_ohm_m_s": {"300 K": 0.0002, "600 K": 0.043, "900 K": 0.33}, "undoped_conductivity_over_relaxation_time_by_axis_1e18_per_ohm_m_s": {"a": {"300 K": 0.00026, "600 K": 0.056, "900 K": 0.44}, "c": {"300 K": 6.1e-05, "600 K": 0.015, "900 K": 0.13}}, "undoped_carriers_of_each_sign_per_cm3": {"300 K": 1300000000000000.0, "600 K": 3.2e+17, "900 K": 2.8e+18}, "fermi_level_above_the_conduction_band_bottom_eV": {"300 K": [-0.05, 0.02, 0.18, null], "600 K": [-0.15, -0.03, 0.17, null], "900 K": [-0.18, -0.09, 0.14, null]}, "conductivity_mass_in_electron_masses": {"300 K": [0.39, 0.39, 0.4, null], "600 K": [0.39, 0.4, 0.41, null], "900 K": [0.41, 0.41, 0.42, null]}, "seebeck_mass_in_electron_masses": {"300 K": [0.42, 0.42, 0.42, null], "600 K": [0.42, 0.42, 0.43, null], "900 K": [0.42, 0.42, 0.43, null]}, "highest_power_factor_over_relaxation_time_1e10_W_per_m_K2_s": {"300 K": 3.0, "600 K": 8.2, "900 K": 15}, "doping_at_that_power_factor_per_cm3": {"300 K": 2e+19, "600 K": 7e+19, "900 K": 1e+20}, "seebeck_coefficient_at_that_power_factor_microvolt_per_K": {"300 K": -136, "600 K": -134, "900 K": -137}, "gap_of_these_bands_eV": 0.45}, "ground_state": {"method": "r²SCAN+rVV10", "program": "our DFT code", "energy_above_hull_meV_per_atom": 0, "magnetic_order_without_4f_moments": "none"}, "notes_on_the_results": {"notes": ["The undoped crystal's own electrons and holes change the coefficient by 10 μV/K or more up to 10¹⁸ per cm³ at 600 K and up to 10¹⁹ at 900 K, and the second set's often at heavier doping and lower temperature too. Those values hang on the gap, and on giving electrons and holes the same relaxation time. r²SCAN usually makes a gap too narrow. In our DFT code and without spin–orbit coupling, HSE06 gives these bands a gap of 1.01 eV.", "The bands have a gap of 0.45 eV, against a gap of 0.75 eV without spin–orbit coupling. The 4f electrons of Pr are held in the core. That leaves out their moments, which would scatter the carriers, and their levels, which may lie in the gap and trap them.", "Within 0.3 eV of their bottom, the conduction bands have minima at Γ (one valley).", "The sums count the calculated bands' states within 1.2 eV of the band edges, with BoltzTraP2's limit on the Fermi function's argument (fd._FD_XMAX) set to 60. For the second set, our script finds the mean squared velocity at each energy in bins of 0.005 meV, on up to eight randomly shifted k-meshes.", "BoltzTraP2 interpolated the bands from 161 k-points that symmetry leaves distinct, and misses further points near the edges by about 1 meV. The crystal's lattice planes lie up to 8.2 Å apart, so each k-point near a band edge was put on a line of 12 across the zone, at right angles to those planes. As a check, the sums were repeated with lines of half as many, and with a Fourier series that is smoother from one line to the next, each time with other random shifts. That changes the given tables of Seebeck coefficients and conductivities by 1% or less, with a coefficient's size taken as at least 86 μV/K and at most 500.", "The undoped values hang on the gap, and the coefficient above all on the assumption that electrons and holes have the same relaxation time. At 300 K the two sets disagree even in its sign, so the bands alone don't settle it. At 300 K they hold only for a perfect crystal, since a real one's defects can outnumber so few carriers.", "A null Seebeck coefficient at one doping is where the Fermi level would lie over 0.5 eV beyond the gap, which wasn't calculated.", "The remaining notes are on the crystal's structure and ground state.", "The ground state's band edges weren't searched for again with spin–orbit coupling, so its gap with that may be too wide.", "At its size, the gap in r²SCAN+rVV10 is typically 20 to 40% too narrow, by our tests, and can be under half the real one."]}, "run_times": {"this_property": ["VASP, r²SCAN single point, 2 runs (6 atoms): 23 s (36 k-points, light settings) and 61 s (128 k-points) on 4 vCPUs (AMD EPYC).", "VASP, r²SCAN single point with band energies (6 atoms, 128 k-points, bands at 94 k-points): 3.0 min on 4 vCPUs (AMD EPYC).", "VASP, r²SCAN+SOC single point with band energies, 4 runs (6 atoms, 128 k-points): from 5.1 min (bands at 32 k-points) to 9.3 min (bands at 91 k-points) on 16 vCPUs (AMD EPYC), summing to 26 min.", "BoltzTraP2, band interpolation and Boltzmann transport, 3 runs (6 atoms, 4 bands): from 8 s to 8 s (both of those: 161 irreducible k-points) on 4 vCPUs (Intel Xeon), summing to 24 s.", "BoltzTraP2, band interpolation and search for valleys (6 atoms, 4 bands, 76 irreducible k-points): 3 s on 4 vCPUs (AMD EPYC).", "Together these used 7.3 vCPU-hours."]}}